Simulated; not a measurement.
{"material": "YIn on N-terminated diamond(001)", "family": "contacts to diamond", "design": {"semiconductor": "diamond", "face": "(001)", "contact": "YIn", "termination": "N"}, "name": "YIn on N-terminated diamond(001)", "semiconductor": "diamond", "semiconductor_face": "(001)", "contact": "YIn", "contact_structure": "relaxed from COD 1539397", "contact_space_group": "Pm-3m", "spin": "none, so any magnetic order is left out", "terminating_element": "N", "segregated_element": null, "method": "Periodic cells of alternating semiconductor and contact, each with two interfaces and its own orientation of the contact, which takes the strain. The learned potential PET-MAD chose each cell's endings and arrangement. Our DFT code then relaxed all but the semiconductor's middle in r²SCAN (PAW, 480 eV). A barrier joins r²SCAN's Fermi level to the bulk's HSE06 band edges through the electrostatic potential in that middle, with spin–orbit coupling in the valence edge. It and the interface energy are means of the cell's two interfaces. The interface energy is against the bulk semiconductor and the strained contact, whose strain energy is the learned potential's, at the chemical potentials given, which are in the middle of any range that is left free, and against the pure element for any added atoms. That with no reservoir has each cell at the potentials that favour it least, of those that the two crystals allow. A relaxation has settled once its forces are under 0.12 eV/Å and the next step promises under 0.03 eV, or once they are under 0.35 eV/Å and two steps have gained under 0.03 eV.", "check_against_measurements": {"summary": "This method failed its comparison with measurements on such contacts. Against published hole barriers of 38 contacts on bare or terminated diamond, it was 0.62 eV off (root mean square), and 0.31 eV too high on average. The difference between two contacts or terminations was 0.66 eV off, which ties with the 0.67 eV of predicting none. Compounds and interface energies are unchecked. That comparison came before terminated faces were made to keep their order, and a rerun of most of those cases was no better. The calculated gap is 5.30 eV, against a measured 5.47 (as quoted by Baumann and Nemanich, Journal of Applied Physics 83, 2072, 1998). So these values are this method's, and aren't known to be a real contact's.", "properties": {}}, "notes": ["with one cell, the barrier is that of the arrangement found, and another search could give a different one", "every interface is clean and at 0 K; the search lets the outer 3 to 4 Å of each crystal mix, which for a reactive metal can take up most or all of the contact, as that may be only 11 Å thick", "the search is short and can miss the lowest arrangement, and the barriers have no image lowering or band bending", "the k-mesh is shifted to leave out the zone's centre, so states at a band's very edge aren't sampled; a negative barrier means that the Fermi level lies in the band, and its size is rough", "VASP supplied the band edges' small steps from the k-mesh to the true extrema, and the spin–orbit shift", "each face has one terminating atom for each of its outer atoms, and the search favoured arrangements that keep that layer on it under the contact"], "electron_barrier_eV": 3.35, "hole_barrier_eV": 1.95, "hse06_band_gap_eV": 5.3, "interface_energy_J_per_m2": 0.18, "interface_energy_with_no_reservoir_J_per_m2": 0.57, "values_are": "means over the cells", "cells_without_a_result": 0, "barrier_standard_error_eV": 0.17, "barrier_standard_error_is": "from the 0.17 eV by which such a contact's cells usually scatter", "chemical_potentials_against_the_elements_eV": {"C": 0.0, "Y": -0.62, "In": -0.62}, "cells": [{"contact_face": "(100)", "contact_strains_percent": [-5.1, -5.1], "area_angstrom2": 25.4, "formula": "C72In6N8Y8", "electron_barrier_eV": 3.35, "hole_barrier_eV": 1.95, "interface_energy_J_per_m2": 0.18, "k_mesh": [6, 6, 1], "largest_force_eV_per_angstrom": 0.295, "relaxation_settled": true, "thickest_mixed_layer_angstrom": 0.0, "contact_atoms": 14, "contact_atoms_over_3.6_angstrom_from_the_semiconductors": 10, "structure_from_the_learned_potential": {"lattice_angstrom": [[5.035, 0.0, 0.0], [0.0, 5.035, 0.0], [2.515, 1.248, 33.001]], "species": ["In", "In", "Y", "Y", "N", "N", "N", "N", "C", "C", "C", "C", "C", "C", "C", "C", "C", "C", "C", "C", "C", "C", "C", "C", "C", "C", "C", "C", "C", "C", "C", "C", "C", "C", "C", "C", "C", "C", "C", "C", "C", "C", "C", "C", "C", "C", "C", "C", "C", "C", "C", "C", "C", "C", "C", "C", "C", "C", "C", "C", "C", "C", "C", "C", "C", "C", "C", "C", "C", "C", "C", "C", "C", "C", "C", "C", "C", "C", "C", "C", "N", "N", "N", "N", "Y", "Y", "In", "In", "Y", "Y", "In", "In", "Y", "Y"], "cartesian_positions_angstrom": [[2.52, 1.258, -11.71], [0.002, 3.776, -11.71], [2.518, 3.779, -9.457], [0.0, 1.261, -9.458], [3.778, 5.034, -7.972], [1.261, 0.011, -7.972], [1.256, 2.516, -7.972], [3.776, 2.523, -7.969], [-0.0, 5.016, -7.134], [2.519, 0.021, -7.135], [2.514, 2.499, -7.136], [5.034, 2.533, -7.133], [5.033, 3.774, -6.221], [0.006, 1.259, -6.227], [2.516, 1.259, -6.22], [2.519, 3.774, -6.232], [3.772, 3.778, -5.344], [3.782, 1.257, -5.347], [1.263, 3.773, -5.348], [1.257, 1.26, -5.337], [1.258, 5.032, -4.448], [3.775, 2.518, -4.452], [1.26, 2.52, -4.443], [3.779, 5.035, -4.449], [2.518, 2.518, -3.561], [2.518, 0.0, -3.561], [0.0, 2.518, -3.561], [0.0, 0.0, -3.561], [2.518, 3.777, -2.67], [2.518, 1.259, -2.67], [0.0, 3.777, -2.67], [0.0, 1.259, -2.67], [3.777, 1.259, -1.78], [3.777, 3.777, -1.78], [1.259, 1.259, -1.78], [1.259, 3.777, -1.78], [3.777, 2.518, -0.89], [3.777, 5.036, -0.89], [1.259, 2.518, -0.89], [1.259, 5.036, -0.89], [0.0, 0.0, 0.0], [0.0, 2.518, 0.0], [2.518, 0.0, 0.0], [2.518, 2.518, 0.0], [0.0, 1.259, 0.89], [0.0, 3.777, 0.89], [2.518, 1.259, 0.89], [2.518, 3.777, 0.89], [1.259, 3.777, 1.78], [1.259, 1.259, 1.78], [3.777, 3.777, 1.78], [3.777, 1.259, 1.78], [1.259, 0.0, 2.67], [1.259, 2.518, 2.67], [3.777, 0.0, 2.67], [3.777, 2.518, 2.67], [2.518, 2.518, 3.561], [2.518, 0.0, 3.561], [5.036, 2.518, 3.561], [5.036, 0.0, 3.561], [2.52, 3.775, 4.45], [5.036, 1.258, 4.45], [2.512, 1.261, 4.45], [-0.001, 3.778, 4.449], [3.773, 1.254, 5.335], [1.258, 3.777, 5.336], [3.778, 3.777, 5.339], [1.258, 1.254, 5.341], [1.26, 2.517, 6.226], [3.773, -0.001, 6.232], [3.762, 2.514, 6.225], [1.247, -0.004, 6.232], [2.51, -0.006, 7.112], [2.512, 2.511, 7.118], [5.029, 2.513, 7.101], [5.028, -0.007, 7.119], [2.506, 3.786, 8.026], [2.508, 1.235, 8.026], [5.024, 1.273, 8.022], [5.026, 3.75, 8.024], [1.248, 3.77, 8.862], [3.767, 1.257, 8.862], [3.767, 3.765, 8.861], [1.247, 1.253, 8.861], [2.505, 2.512, 10.353], [5.023, -0.006, 10.351], [2.511, -0.012, 12.582], [5.028, 2.506, 12.582], [2.516, 2.504, 14.787], [-0.002, -0.013, 14.787], [-0.002, 2.507, 16.932], [2.516, -0.011, 16.932], [2.52, 2.506, 19.077], [0.002, -0.012, 19.077]]}, "structure_relaxed_in_r2scan": {"lattice_angstrom": [[5.035, 0.0, 0.0], [0.0, 5.035, 0.0], [2.511, 1.259, 33.015]], "species": ["In", "In", "Y", "Y", "N", "N", "N", "N", "C", "C", "C", "C", "C", "C", "C", "C", "C", "C", "C", "C", "C", "C", "C", "C", "C", "C", "C", "C", "C", "C", "C", "C", "C", "C", "C", "C", "C", "C", "C", "C", "C", "C", "C", "C", "C", "C", "C", "C", "C", "C", "C", "C", "C", "C", "C", "C", "C", "C", "C", "C", "C", "C", "C", "C", "C", "C", "C", "C", "C", "C", "C", "C", "C", "C", "C", "C", "C", "C", "C", "C", "N", "N", "N", "N", "Y", "Y", "In", "In", "Y", "Y", "In", "In", "Y", "Y"], "cartesian_positions_angstrom": [[2.516, 1.255, -11.733], [-0.002, 3.773, -11.733], [2.516, 3.773, -9.504], [-0.002, 1.254, -9.504], [3.775, 5.031, -7.972], [1.258, -0.005, -7.972], [1.256, 2.514, -7.974], [3.777, 2.514, -7.975], [-0.001, 5.012, -7.14], [2.516, 0.018, -7.138], [2.517, 2.487, -7.145], [5.034, 2.539, -7.139], [5.035, 3.776, -6.229], [-0.0, 1.256, -6.233], [2.517, 1.256, -6.225], [2.518, 3.768, -6.235], [3.776, 3.778, -5.346], [3.777, 1.257, -5.344], [1.258, 3.776, -5.348], [1.257, 1.253, -5.345], [1.259, 5.03, -4.448], [3.776, 2.518, -4.45], [1.26, 2.516, -4.454], [3.776, 5.036, -4.447], [2.518, 2.518, -3.561], [2.518, 0.0, -3.561], [0.0, 2.518, -3.561], [0.0, 0.0, -3.561], [2.518, 3.777, -2.67], [2.518, 1.259, -2.67], [0.0, 3.777, -2.67], [0.0, 1.259, -2.67], [3.777, 1.259, -1.78], [3.777, 3.777, -1.78], [1.259, 1.259, -1.78], [1.259, 3.777, -1.78], [3.777, 2.518, -0.89], [3.777, 5.036, -0.89], [1.259, 2.518, -0.89], [1.259, 5.036, -0.89], [0.0, 0.0, 0.0], [0.0, 2.518, 0.0], [2.518, 0.0, 0.0], [2.518, 2.518, 0.0], [0.0, 1.259, 0.89], [0.0, 3.777, 0.89], [2.518, 1.259, 0.89], [2.518, 3.777, 0.89], [1.259, 3.777, 1.78], [1.259, 1.259, 1.78], [3.777, 3.777, 1.78], [3.777, 1.259, 1.78], [1.259, 0.0, 2.67], [1.259, 2.518, 2.67], [3.777, 0.0, 2.67], [3.777, 2.518, 2.67], [2.518, 2.518, 3.561], [2.518, 0.0, 3.561], [5.036, 2.518, 3.561], [5.036, 0.0, 3.561], [2.519, 3.778, 4.452], [5.04, 1.261, 4.451], [2.515, 1.257, 4.449], [0.006, 3.775, 4.449], [3.776, 1.259, 5.335], [1.261, 3.775, 5.343], [3.781, 3.776, 5.339], [1.261, 1.256, 5.344], [1.259, 2.516, 6.243], [3.776, 0.001, 6.238], [3.774, 2.516, 6.237], [1.254, -0.003, 6.245], [2.518, -0.001, 7.122], [2.519, 2.512, 7.131], [5.031, 2.515, 7.123], [5.03, -0.004, 7.13], [2.509, 3.797, 8.033], [2.509, 1.232, 8.038], [5.028, 1.278, 8.034], [5.028, 3.751, 8.035], [1.251, 3.773, 8.868], [3.77, 1.259, 8.868], [3.768, 3.774, 8.867], [1.249, 1.259, 8.868], [2.51, 2.515, 10.399], [5.027, -0.003, 10.399], [2.509, -0.003, 12.629], [5.027, 2.515, 12.629], [2.509, 2.515, 14.78], [-0.008, -0.003, 14.78], [-0.008, 2.514, 16.956], [2.509, -0.004, 16.956], [2.509, 2.514, 19.132], [-0.009, -0.004, 19.132]]}}], "notes_on_the_results": {"notes": ["the search could add or remove atoms at the chemical potentials given, as if from a reservoir, and the interface energy includes what that gained; had the two crystals been their only source, with pure elements left over, the same cells would give 0.57 J/m², or less if those elements reacted in turn"]}, "run_times": ["structure search with the learned potential PET-MAD, 4 runs (94 to 217 atoms): 888 to 1,699 s each on 16 vCPUs (AMD EPYC).", "r²SCAN relaxation in our DFT code (94 atoms): 176 s on 16 vCPUs (AMD EPYC).", "r²SCAN single point in our DFT code (94 atoms): 91 s on 16 vCPUs (AMD EPYC)."]}